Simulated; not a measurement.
{"formula": "LaMg2In2", "space_group": "P4/nmm", "property": "Bader charges", "method": {"name": "r²SCAN, with Bader's analysis of the density", "program": "our DFT code", "known_error": "In our tests on over 100 crystals, our DFT code's and VASP's mean charges of an element differed by 0.01 e in the median, and by about 0.3 e at most, in perchlorates, where our DFT code's match a calculation with all the electrons."}, "notes": ["Sites are numbered by element in the order of the structure's list, and are given only where an element's atoms differ by 0.05 e or more.", "A Bader charge is not an oxidation state: in a salt it's usually smaller, and in an alloy it also counts how the atoms share the space.", "Our own script averages the atoms' charges, and gives any maximum of the density on a bond between two like atoms of a non-metal or metalloid to those atoms.", "Electrons between the atoms, as in an electride, count as an atom's unless the density has a maximum there."], "caution": "The crystal's structure or ground state is in some doubt; see the notes after the results.", "values": {"mean_charges_e": {"La": 1.36, "Mg": 1.36, "In": -2.04}, "charges_of_unlike_sites_e": {"In1": -1.45, "In2": -2.64}, "mean_basin_volumes_Å3": {"La": 27.8, "Mg": 8.5, "In": 43.5}}, "structure": {"origin_choice": 2, "cell": {"a": 4.652, "c": 12.195}, "sites": [["La", "2c", 0.25, 0.25, 0.254], ["Mg", "2a", 0.75, 0.25, 0], ["Mg", "2c", 0.25, 0.25, 0.6378], ["In", "2b", 0.75, 0.25, 0.5], ["In", "2c", 0.25, 0.25, 0.859]], "relaxed_in": "r²SCAN", "starting_structure": "a calculated one from the Alexandria database"}, "ground_state": {"method": "r²SCAN", "program": "our DFT code", "energy_above_hull_meV_per_atom": 39, "magnetic_order": "none"}, "notes_on_the_results": {"notes": ["The remaining notes are on the crystal's structure and ground state.", "The crystal lies 39 meV per atom above another structure of this formula, one from OQMD in space group I4/mmm."]}, "run_times": {"this_property": ["Our DFT code, r²SCAN single point with Bader charges (10 atoms, 324 k-points): 39 s on 4 vCPUs (Intel Xeon)."]}}